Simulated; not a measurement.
{"material": "amorphous SiO₂/largely crystalline HfO₂ with an oxide layer of 50% Ba and 50% Yb", "family": "dipole layers between amorphous silica and largely crystalline hafnia", "design": {"dopant": "Ba", "codopant": "Yb", "share": 50}, "added_cations_1e14_per_cm2": {"Ba": 3.63, "Yb": 3.63}, "method": "Learned potentials made this structure. NEP89 quenched the two films, and PET-MAD relaxed them, and then, with every mass set to 25 u, melted the middle of the stack at 5000 K, held it at 3200 K for 4.5 ps, cooled it to 1400 K in 9 ps and then to 100 K, and relaxed it. r²SCAN in VASP at 420 eV (PAW, Γ point, dipole correction) then relaxed it for up to 12 steps, towards 0.12 eV/Å. Atoms tagged 0 stayed where the potentials put them, and those tagged 2 moved as one body. A threshold shift is the vacuum step of a blank, which is the same stack with a layer of HfO₂, less this stack's. The learned potential is poor for open 4f shells, so it melted Lu in place of Yb, and only the DFT relaxation tells the two apart. There Yb is trivalent, with its 4f electrons held in the core, so their levels are left out of the gap. Our DFT code has no PAW file of Eu, Gd or Yb with 4f in the core, so VASP calculated these cells. The undoped ones are our DFT code's.", "check_against_measurements": "This method missed its check: for six elements, differences between mean shifts were 0.32 V off, where 0.25 was allowed and predicting no change gives 0.44. That supports a large change's direction, and not its size. The other quantities are unchecked. No measured shift was compared for Ba. No measured shift was compared for Yb.", "limits": "There is no silicon channel, gate metal or fixed charge, and the layer was put at the interface by hand. The potentials have no explicit long-range electrostatics. PET-MAD's energies favour large dipoles more than r²SCAN's do, so it probably exaggerates differences between layers. The slab's free faces can set its gap. The melt's height is fixed by an assumed volume for each oxide, which the added thickness mostly repeats.", "note": "This is one small glass. Its step scatters from glass to glass by 0.6 to 1.2 V, depending on the layer, so only the mean of many is a prediction. A state's shares are of its weight inside VASP's PAW spheres, and another division would give other shares.", "zero_of_the_shifts": "The blank only adds HfO₂ to HfO₂, which should shift nothing, yet its vacuum step lies 0.26 ± 0.05 V from that of the stack with no layer, for an unknown cause. So the zero of these shifts is unsure by about that much, and those from the blank were mostly more negative than the measured ones.", "threshold_shift_of_all_cells_V": {"mean": -0.922, "standard_error": 0.08, "cells": 127, "mean_from_the_stack_with_no_layer": -0.654}, "r2SCAN": {"vacuum_step_hafnia_less_silica_eV": 0.405, "slab_gap_eV": 3.611, "highest_filled_state_shares": {"O": 0.94, "Si": 0.0, "Hf": 0.05, "Ba": 0.0, "Yb": 0.01}, "lowest_empty_state_shares": {"O": 0.56, "Si": 0.37, "Hf": 0.02, "Ba": 0.03, "Yb": 0.02}, "threshold_shift_V": -1.373, "largest_force_left_eV_per_angstrom": 1.092, "dopants": {"Ba": {"effective_coordination_number": 4.76, "oxygen_bond_angstrom": 2.658, "share_of_its_oxygens_on_Si": 0.29, "share_of_its_oxygens_on_Hf": 0.76}, "Yb": {"effective_coordination_number": 5.31, "oxygen_bond_angstrom": 2.171, "share_of_its_oxygens_on_Si": 0.11, "share_of_its_oxygens_on_Hf": 0.83}}, "Si_O_Si_bridges": 45, "oxygens_on_one_Si": 6, "O_O_bonds": 0}, "structure_from_the_learned_potentials": {"cell_angstrom": [10.5, 10.5, 30.0], "elements": "O O O Si O O Si O O Si Si Si O O Si Si O Si O Si O Si Si Si O O Si O Si O O O Si Si O O Si O O Si O O Si O O O O O O O O O O Si O Si Si O O Si O O O O O O O O Si O O O O Hf Hf O O O O O O O O Hf Hf O O Hf O O O Hf O O O O Hf Hf O O O O Hf O Hf O O O Hf O Hf Hf O O O O O Hf Hf Hf O O O Hf Hf O O Hf O Hf O O O Hf O Hf O O O O Hf O Hf O O Ba O O Yb O Ba Yb Ba O Yb O Ba O O Yb O O", "tags": "011011110011110001000010000011011101011110111101000011001110011110001010212112212221211212111111112222111222212212111221122122111222221121122211111111111111111111", "positions_angstrom": [[9.99, 1.163, 5.628], [7.024, 0.458, 11.519], [7.701, 9.995, 13.995], [6.334, 0.602, 7.418], [10.459, 7.994, 9.508], [3.911, 6.53, 16.352], [7.684, 5.01, 14.306], [5.178, 10.499, 13.059], [8.33, 4.993, 8.121], [7.31, 4.896, 9.385], [1.087, 2.838, 9.034], [4.004, 8.737, 9.886], [8.657, 9.532, 10.218], [2.246, 3.33, 12.031], [10.016, 8.405, 8.009], [2.273, 7.023, 7.238], [2.165, 5.665, 6.34], [7.664, 7.038, 11.759], [5.89, 4.426, 8.705], [10.462, 2.546, 6.418], [2.137, 4.033, 8.41], [7.879, 7.685, 6.195], [3.862, 3.554, 11.807], [8.198, 4.75, 6.504], [9.816, 9.944, 7.508], [5.176, 10.099, 6.866], [4.969, 8.501, 7.088], [7.59, 0.715, 6.4], [9.337, 3.181, 10.807], [7.256, 6.31, 10.32], [8.616, 7.689, 7.633], [7.544, 5.959, 12.963], [1.094, 4.487, 12.249], [9.893, 8.727, 10.808], [2.608, 6.528, 8.764], [7.924, 3.896, 10.498], [9.007, 10.452, 6.183], [9.001, 5.37, 15.156], [3.898, 4.814, 10.712], [7.867, 0.406, 10.152], [2.768, 0.296, 11.911], [3.49, 7.952, 6.644], [6.739, 9.904, 12.758], [9.221, 7.636, 11.817], [8.96, 1.635, 10.367], [4.502, 2.11, 11.304], [8.546, 9.016, 5.432], [0.083, 3.722, 9.913], [6.987, 0.029, 8.783], [0.841, 7.789, 7.288], [8.214, 6.169, 5.661], [1.482, 3.083, 6.057], [4.81, 9.953, 10.586], [4.383, 0.537, 11.725], [6.249, 7.796, 6.35], [5.566, 3.624, 7.306], [2.877, 6.055, 10.314], [6.663, 8.308, 12.167], [1.638, 1.501, 9.823], [2.477, 4.132, 6.825], [10.492, 2.224, 8.0], [10.07, 3.706, 12.211], [2.564, 9.501, 9.57], [3.649, 7.443, 10.866], [10.081, 2.109, 20.824], [5.664, 2.043, 7.618], [4.088, 3.887, 6.678], [4.992, 8.235, 8.677], [1.821, 0.057, 10.595], [6.736, 4.058, 6.257], [1.52, 5.711, 11.176], [9.41, 3.754, 6.074], [3.477, 0.412, 22.555], [8.811, 0.428, 20.387], [2.064, 5.668, 23.04], [4.92, 4.283, 18.608], [2.438, 7.493, 18.878], [8.685, 2.17, 24.519], [8.687, 9.166, 24.52], [7.522, 5.711, 20.933], [0.949, 0.419, 22.754], [6.2, 3.92, 22.755], [0.627, 9.169, 24.566], [6.299, 5.718, 19.318], [9.981, 0.418, 24.147], [0.322, 2.163, 15.627], [7.396, 0.332, 18.803], [2.065, 9.168, 23.04], [7.545, 4.111, 18.892], [8.686, 5.67, 24.522], [4.896, 9.712, 17.759], [8.903, 3.893, 20.422], [7.568, 2.178, 20.806], [10.265, 3.722, 18.873], [2.353, 3.769, 18.898], [6.309, 2.34, 16.487], [3.687, 7.374, 20.456], [5.57, 3.416, 14.975], [8.728, 7.413, 22.562], [3.435, 9.166, 24.513], [8.729, 0.414, 22.563], [0.626, 2.169, 24.567], [1.032, 9.233, 19.133], [2.288, 9.154, 20.869], [3.542, 8.34, 17.082], [6.201, 0.421, 22.754], [3.476, 3.916, 22.556], [0.948, 3.918, 22.752], [4.728, 7.418, 24.141], [2.364, 5.65, 20.845], [7.317, 9.169, 23.047], [2.063, 2.169, 23.039], [9.974, 5.688, 20.605], [5.874, 2.169, 24.568], [4.87, 5.63, 20.765], [4.749, 2.049, 20.08], [10.041, 9.206, 20.61], [4.728, 0.417, 24.14], [9.981, 3.918, 24.146], [0.932, 2.139, 19.374], [2.325, 2.192, 20.952], [0.95, 7.418, 22.753], [6.202, 7.42, 22.756], [3.716, 3.905, 20.395], [4.728, 3.918, 24.14], [5.875, 5.668, 24.568], [1.187, 5.374, 16.864], [6.262, 9.086, 19.105], [7.515, 3.4, 14.075], [7.315, 2.17, 23.046], [3.434, 2.166, 24.51], [3.435, 5.67, 24.511], [0.628, 5.667, 24.566], [9.981, 7.418, 24.146], [1.57, 9.136, 17.114], [8.967, 7.462, 20.396], [3.478, 7.414, 22.555], [5.028, 7.313, 18.844], [7.53, 9.174, 20.877], [8.726, 3.917, 22.563], [7.316, 5.669, 23.048], [5.875, 9.171, 24.568], [3.613, 0.428, 20.476], [10.299, 7.538, 18.716], [4.828, 9.278, 20.523], [10.291, 7.512, 16.137], [3.536, 8.944, 15.226], [1.214, 5.088, 13.724], [0.952, 5.63, 19.105], [4.651, 3.934, 13.146], [2.511, 0.824, 15.591], [6.357, 2.347, 18.667], [8.483, 1.181, 15.728], [10.264, 0.495, 18.812], [3.301, 4.72, 17.118], [3.707, 3.263, 15.727], [4.361, 7.016, 13.89], [2.328, 0.517, 18.954], [7.544, 7.426, 18.873], [0.281, 4.186, 15.377], [6.267, 5.284, 15.152], [0.515, 9.821, 11.262]]}, "structure_after_r2SCAN": {"cell_angstrom": [10.5, 10.5, 30.0], "elements": "O O O Si O O Si O O Si Si Si O O Si Si O Si O Si O Si Si Si O O Si O Si O O O Si Si O O Si O O Si O O Si O O O O O O O O O O Si O Si Si O O Si O O O O O O O O Si O O O O Hf Hf O O O O O O O O Hf Hf O O Hf O O O Hf O O O O Hf Hf O O O O Hf O Hf O O O Hf O Hf Hf O O O O O Hf Hf Hf O O O Hf Hf O O Hf O Hf O O O Hf O Hf O O O O Hf O Hf O O Ba O O Yb O Ba Yb Ba O Yb O Ba O O Yb O O", "tags": "011011110011110001000010000011011101011110111101000011001110011110001010212112212221211212111111112222111222212212111221122122111222221121122211111111111111111111", "positions_angstrom": [[9.99, 1.163, 5.628], [7.014, 0.606, 11.471], [7.625, 10.13, 13.965], [6.334, 0.602, 7.418], [10.422, 7.976, 9.508], [3.209, 7.242, 16.068], [7.18, 5.635, 14.312], [5.132, 10.514, 12.95], [8.33, 4.993, 8.121], [7.31, 4.896, 9.385], [1.07, 2.864, 9.039], [3.961, 8.754, 9.846], [8.636, 9.549, 10.228], [2.182, 3.418, 12.155], [10.016, 8.405, 8.009], [2.273, 7.023, 7.238], [2.165, 5.665, 6.34], [7.542, 7.136, 11.619], [5.89, 4.426, 8.705], [10.462, 2.546, 6.418], [2.137, 4.033, 8.41], [7.879, 7.685, 6.195], [3.765, 3.562, 11.711], [8.198, 4.75, 6.504], [9.816, 9.944, 7.508], [5.176, 10.099, 6.866], [4.969, 8.501, 7.088], [7.59, 0.715, 6.4], [9.319, 3.182, 10.746], [7.241, 6.377, 10.172], [8.616, 7.689, 7.633], [7.187, 6.028, 12.704], [0.956, 4.514, 12.364], [9.852, 8.711, 10.807], [2.608, 6.528, 8.764], [7.895, 3.899, 10.493], [9.007, 10.452, 6.183], [8.38, 6.406, 15.04], [3.776, 4.803, 10.616], [7.876, 0.437, 10.12], [2.725, 0.246, 11.856], [3.49, 7.952, 6.644], [6.718, 10.014, 12.677], [9.144, 7.632, 11.798], [8.979, 1.649, 10.262], [4.332, 2.114, 11.131], [8.546, 9.016, 5.432], [0.053, 3.787, 9.861], [6.987, 0.029, 8.783], [0.841, 7.789, 7.288], [8.214, 6.169, 5.661], [1.482, 3.083, 6.057], [4.768, 9.998, 10.496], [4.311, 0.571, 11.638], [6.249, 7.796, 6.35], [5.566, 3.624, 7.306], [2.785, 6.084, 10.346], [6.656, 8.479, 12.003], [1.602, 1.522, 9.826], [2.477, 4.132, 6.825], [10.492, 2.224, 8.0], [10.008, 3.608, 12.159], [2.517, 9.508, 9.498], [3.575, 7.487, 10.852], [8.912, 2.984, 20.07], [5.664, 2.043, 7.618], [4.088, 3.887, 6.678], [4.992, 8.235, 8.677], [1.772, 0.05, 10.551], [6.736, 4.058, 6.257], [1.473, 5.755, 11.295], [9.41, 3.754, 6.074], [2.274, 1.273, 22.016], [7.73, 1.262, 19.906], [0.862, 6.53, 22.501], [3.879, 5.045, 18.161], [1.351, 8.304, 18.404], [7.482, 3.032, 23.981], [7.484, 10.027, 23.982], [6.368, 6.576, 20.413], [-0.253, 1.281, 22.216], [4.998, 4.782, 22.216], [-0.575, 10.031, 24.028], [5.181, 6.557, 18.822], [8.778, 1.28, 23.608], [-0.25, 2.932, 16.293], [6.333, 1.123, 18.364], [0.863, 10.03, 22.502], [6.467, 4.98, 18.394], [7.483, 6.532, 23.983], [3.81, 10.527, 17.232], [7.832, 4.78, 19.882], [6.419, 3.041, 20.303], [9.163, 4.702, 18.249], [1.285, 4.627, 18.367], [5.484, 2.759, 16.288], [2.561, 8.201, 19.992], [5.038, 4.041, 14.909], [7.526, 8.275, 22.024], [2.233, 10.028, 23.974], [7.526, 1.276, 22.025], [-0.576, 3.031, 24.029], [-0.1, 10.06, 18.619], [1.107, 10.03, 20.339], [2.565, 9.012, 16.742], [4.999, 1.283, 22.216], [2.273, 4.777, 22.018], [-0.255, 4.78, 22.213], [3.526, 8.28, 23.603], [1.212, 6.506, 20.339], [6.114, 10.031, 22.509], [0.861, 3.031, 22.501], [8.836, 6.567, 20.066], [4.672, 3.03, 24.029], [3.712, 6.463, 20.24], [3.58, 2.872, 19.639], [8.891, 10.05, 20.118], [3.526, 1.279, 23.602], [8.778, 4.78, 23.607], [-0.191, 3.02, 18.569], [1.125, 3.053, 20.396], [-0.252, 8.28, 22.215], [4.999, 8.282, 22.218], [2.545, 4.725, 19.898], [3.526, 4.78, 23.602], [4.673, 6.53, 24.03], [0.334, 6.255, 16.427], [5.143, 9.93, 18.676], [7.349, 4.018, 14.543], [6.113, 3.031, 22.508], [2.231, 3.028, 23.972], [2.233, 6.532, 23.973], [-0.574, 6.529, 24.028], [8.778, 8.279, 23.607], [0.641, 9.984, 16.687], [7.829, 8.322, 19.868], [2.275, 8.276, 22.016], [3.92, 8.194, 18.418], [6.367, 10.002, 20.385], [7.523, 4.779, 22.025], [6.113, 6.531, 22.51], [4.672, 10.032, 24.029], [2.394, 1.299, 19.992], [9.189, 8.441, 18.162], [3.645, 10.174, 20.002], [9.704, 8.501, 15.327], [2.551, 9.563, 14.855], [0.713, 5.09, 13.835], [-0.134, 6.561, 18.578], [4.725, 3.848, 12.94], [2.013, 1.561, 15.703], [5.312, 3.167, 18.411], [7.77, 1.658, 15.937], [9.117, 1.237, 18.253], [2.363, 5.426, 16.616], [3.134, 4.04, 15.307], [3.861, 7.857, 13.777], [1.223, 1.399, 18.389], [6.398, 8.284, 18.383], [-0.682, 4.773, 15.468], [5.666, 5.97, 14.884], [0.489, 9.793, 11.242]]}, "run_times": ["melt and quench of 2 cells with the learned potential PET-MAD, 64 runs (162 atoms): 2,030 to 5,521 s each on 4 vCPUs (AMD EPYC, Intel Xeon).", "r²SCAN relaxation in VASP, 128 runs (162 atoms): 865 to 6,816 s each on 16 vCPUs (AMD EPYC, Intel Xeon).", "HSE06 single point in VASP, 4 runs (162 atoms): 1,138 to 2,024 s each on 16 vCPUs (AMD EPYC, Intel Xeon)."]}